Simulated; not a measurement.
{"formula": "BaMg2As2", "space_group": "P-3m1", "property": "point defect", "of": {"defect": "interstitial As"}, "method": {"name": "HSE06 supercell at one k-point, with the atoms held where r²SCAN+rVV10 left them after a search in PBEsol, and corrected for its size", "program": "VASP 6.6.1, with our DFT code for the band gap and the permittivities, and pydefect 0.10.1 for the correction", "known_error": "This sort of defect wasn't checked systematically, but donors' levels deeper than 0.1 eV were 0.3 eV from measured ones on average, and anion vacancies' 0.5 eV."}, "notes": ["Charges from +3 to −3 were calculated, in a supercell of 50 atoms whose images lie 10.9 Å apart. There, at one mean-value k-point, away from Γ, VASP relaxed 25 defect structures with PBEsol, and then, with r²SCAN+rVV10, the best at each charge that the defect held. A relaxation stops, often at its first step in the second functional, once it is predicted to gain under 4 meV more in the first or 8 meV in the second, and that gain is counted. One that runs out of steps may have up to 50 meV left. The size correction (after Kumagai and Oba) uses a static permittivity of 13.5 to 15.6 by axis.", "Each charge's spin was chosen at a k-point that splits degenerate levels, and in PBEsol unless another came close there, so a higher one may be the true one. Only its likeliest places were calculated, so a lower one may have been missed. Only the nearest neighbours are listed, so longer bonds may be left out.", "The remaining notes are on the crystal's structure and ground state.", "The gap in r²SCAN+rVV10 is typically 20 to 30% too narrow, by our tests."], "caution": "Some of these results are doubtful; see the notes after them.", "structure": {"cell": {"a": 4.47, "c": 7.724}, "sites": [["Ba", "1a", 0, 0, 0], ["Mg", "2d", "1/3", "2/3", 0.3772], ["As", "2d", "1/3", "2/3", 0.7265]], "relaxed_in": "r²SCAN+rVV10", "starting_structure": "a calculated one from the Materials Project"}, "values": {"host_band_gap_eV": 1.67, "stable_charges": [3, 2, 1, 0, -1], "further_charges_may_be_stable": true, "transition_levels": [{"charges": "+3/+2", "above_valence_band_eV": 0.33, "below_conduction_band_eV": 1.34}, {"charges": "+2/+1", "above_valence_band_eV": 0.42, "below_conduction_band_eV": 1.25}, {"charges": "+1/0", "above_valence_band_eV": 0.99, "below_conduction_band_eV": 0.68}, {"charges": "0/-1", "above_valence_band_eV": 1.17, "below_conduction_band_eV": 0.5}]}, "ground_state": {"method": "r²SCAN+rVV10", "program": "our DFT code", "energy_above_hull_meV_per_atom": 0, "magnetic_order": "none"}, "notes_on_the_results": {"notes": ["VASP then ran HSE06 on seven of the defect's structures and on the perfect cell, with the atoms held. Those are the states that were stable in r²SCAN or might become so, and the hybrid hasn't tested any other charge. The valence-band top is the perfect cell's highest level, moved by r²SCAN's step from its k-point to the true top, and the gap of 1.7 eV is HSE06's by our DFT code.", "As the Fermi level rises through the gap, the defect's charge goes from +3 to +2, then +1, then 0, then −1. (+3/+2) lies 0.33 eV above the valence-band top and 1.34 eV below the conduction-band bottom. (+2/+1) lies 0.42 eV above the valence-band top and 1.25 eV below the conduction-band bottom. (+1/0) lies 0.99 eV above the valence-band top and 0.68 eV below the conduction-band bottom. (0/−1) lies 1.17 eV above the valence-band top and 0.50 eV below the conduction-band bottom.", "Counting from the valence-band top, the study from r²SCAN+rVV10's energies, in the same gap, has (+3/+2) at 0.26 eV; (+2/+1) at 0.42 eV; (+1/0) at 0.91 eV; (0/−1) at 1.16 eV.", "At a charge of −1, it has 1 As at 2.53 Å and 4 Mg at 2.55 to 3.00 Å. At a charge of 0, with one unpaired electron and 46% of the atoms' spin on one As, it has 2 As at 2.54 to 2.99 Å and 5 Mg at 2.60 to 3.06 Å. At a charge of +1, it has 3 As at 2.65 to 2.69 Å, 3 Mg at 2.80 Å and 1 Ba at 3.01 Å. At a charge of +2, with one unpaired electron and 37% of the atoms' spin on one As, it has 3 As at 2.63 to 2.67 Å, 6 Mg at 2.82 to 3.20 Å and 1 Ba at 3.20 Å. At a charge of +3, it has 3 As at 2.63 to 2.68 Å and 6 Mg at 2.86 to 3.07 Å.", "The search stops at a charge of +3, though the defect has more electrons to lose. So a level may be missing where the Fermi level is low. Not every starting structure settled in the search for a distortion that traps an electron at a charge of +1, so a lower state at a charge of 0 may have been missed.", "The charges +2 and 0 are stable by 0.09 eV at most, which is within this method's error, so they may not all be stable."]}, "run_times": {"this_property": ["Our DFT code, r²SCAN single point, 2 runs (5 atoms): 5 s (75 k-points) and 10 s (375 k-points) on 4 vCPUs (AMD EPYC).", "Our DFT code, r²SCAN single point with band energies, 4 runs (5 atoms): from 6 s (75 k-points, bands at 12 k-points) to 11 s (75 k-points, bands at 68 k-points) on 4 vCPUs (AMD EPYC), summing to 33 s.", "Our DFT code, HSE06 single point with band energies (5 atoms, 144 k-points, bands at 1 k-point): 24 s on 16 vCPUs (AMD EPYC).", "Our DFT code, r²SCAN DFPT Γ-point phonons, permittivity and Born charges with their ground state (5 atoms, 144 k-points, 320-point k-mesh for the density and further k-points of its own for the field's response): 25 s on 16 vCPUs (AMD EPYC).", "pydefect, finite-size charge corrections, 39 runs: 2 to 4 s each on 4 vCPUs, summing to 87 s.", "Its runs, timed or not, include those on the perfect crystal, and the semilocal search for the defect's structures."]}}